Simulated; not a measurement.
{"formula": "AgCd2AlTe4", "space_group": "I-42m", "property": "point defect", "of": {"defect": "Li on Cd's site"}, "method": {"name": "r²SCAN+rVV10 supercell at one k-point, searched from several starting structures in PBEsol, corrected for its size, and set against HSE06's band edges", "program": "VASP 6.6.1, with our DFT code for the band edges and the permittivity, and pydefect 0.10.1 for the correction", "known_error": "Twenty-four acceptors' levels were 0.26 eV from measured ones on average, and mostly too deep; formation energies were 0.5 eV off for Schottky and Frenkel pairs, nearly all in halides, and a like calculation of neutral oxygen vacancies was 0.8 eV off."}, "notes": ["Charges from +1 to −1 were calculated, in a supercell of 48 atoms whose images lie 11.9 Å apart. There, at one mean-value k-point, away from Γ, VASP relaxed seven defect structures with PBEsol, and then, with r²SCAN+rVV10, the best at each charge that the defect held. A relaxation stops, often at its first step in the second functional, once it is predicted to gain under 4 meV more in the first or 8 meV in the second, and that gain is counted. One that runs out of steps may have up to 50 meV left. The size correction (after Kumagai and Oba) uses a static permittivity of 9.9 to 10.2 by axis.", "Only the nearest neighbours are listed, so longer bonds may be left out.", "The remaining notes are on the crystal's structure and ground state.", "r²SCAN+rVV10 puts Cu's and Ag's filled d levels too high, so such a compound's gap is typically 0.6 to 1.1 eV too narrow, and can close.", "With spin–orbit coupling a gap in r²SCAN+rVV10 is usually too narrow, so it needn't be nearer the real one than the gap without."], "structure": {"cell": {"a": 6.43, "c": 12.526}, "sites": [["Ag", "2a", 0, 0, 0], ["Cd", "4d", 0, 0.5, 0.25], ["Al", "2b", 0, 0, 0.5], ["Te", "8i", 0.2391, 0.2391, 0.3825]], "relaxed_in": "r²SCAN+rVV10", "starting_structure": "a calculated one, made by putting other elements into a structure from the Materials Project or the Crystallography Open Database and relaxing it with the learned potential PET-OMat"}, "values": {"host_band_gap_eV": 1.82, "stable_charges": [0, -1], "transition_levels": [{"charges": "0/-1", "above_valence_band_eV": 0.06, "below_conduction_band_eV": 1.77, "kind": "shallow acceptor"}], "formation_energy_with_fermi_level_at_valence_band_top_eV": {"+1": 1.4, "0": 0.86, "-1": 0.92}, "formation_energy_with_fermi_level_in_mid_gap_eV": 0.01, "growth_for_these_energies": {"favours_the_defect": "most", "chemical_potentials_from_elements_at_0_K_eV": {"Li": -1.82, "Cd": -1.03}, "in_equilibrium_with": ["elemental Te", "solid AgAlTe₂ from the Materials Project", "solid Ag₂Te from the Materials Project", "solid LiCd₂AlTe₄ from Alexandria"]}}, "ground_state": {"method": "r²SCAN+rVV10", "program": "our DFT code", "energy_above_hull_meV_per_atom": 1, "magnetic_order": "none"}, "notes_on_the_results": {"notes": ["Aligned by the mean electrostatic potential, HSE06's valence-band top lies 0.27 eV below r²SCAN+rVV10's, and its conduction-band bottom 0.15 eV above r²SCAN+rVV10's, whose gap is 1.40 eV with the supercell's settings. These values leave out spin–orbit coupling, which narrows the ground state's gap by 0.20 eV. Unless it is said below, a deep level stays put while those edges move, so its depth changes by that edge's shift.", "The level (0/−1) is shallow: no deeper state of its hole was found by a search that began in PBEsol, and a hydrogen-like model with a calculated band mass of 0.42 free-electron masses binds it by roughly 0.056 eV. No positive state was found to be stable in the gap (though the crossing (+1/−1) lies only 0.24 eV inside the valence band).", "At a charge of −1, it has 4 Te at 2.73 Å, where Cd had 4 Te at 2.82 Å.", "At a charge of +1 it or the atoms near it can rearrange, but the best such structure that was found misses being stable by 0.54 eV where it comes nearest: it has 4 Te at 2.60 to 2.80 Å, where Cd had 4 Te at 2.82 Å, and lies 0.6 Å off the site, and 2 Te atoms have moved 0.8 Å towards the defect's site.", "With the Fermi level less than 0.90 eV below the conduction-band bottom its energy is below zero, so it would form until it had pushed the Fermi level back."]}, "run_times": {"this_property": ["Our DFT code, r²SCAN single point, 2 runs (8 atoms): 5 s (32 k-points) and 8 s (147 k-points) on 4 vCPUs.", "Our DFT code, r²SCAN single point with band energies, 3 runs (8 atoms): from 6 s (32 k-points, bands at 3 k-points) to 9 s (75 k-points, bands at 4 k-points) on 4 vCPUs, summing to 24 s.", "Our DFT code, HSE06 single point with band energies (8 atoms, 75 k-points, bands at 1 k-point): 62 s on 16 vCPUs (AMD EPYC).", "Our DFT code, r²SCAN DFPT Γ-point phonons, permittivity and Born charges with their ground state (8 atoms, 5×5×5 k-mesh, further k-points of its own for the field's response): 63 s on 16 vCPUs (AMD EPYC).", "pydefect, finite-size charge corrections, 6 runs: 2 to 3 s each on 4 vCPUs, summing to 13 s.", "Its runs, timed or not, include those on the perfect crystal, and any on an element, but not those behind its hull of competing phases."]}}